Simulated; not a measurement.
{"formula": "Cu2MnGeS4", "space_group": "I-42m", "property": "piezoelectric response", "method": {"name": "r²SCAN, from the Berry phases and stresses of strained cells, the Born charges and the vibrations at Γ, at 0 K, with those charges from Berry phases, and with the electronic permittivity in HSE06, in its magnetic order and averaged over that order's domains", "program": "dft", "known_error": "In our tests of r²SCAN on three crystals like wurtzite, d₃₃ was 2 to 20% from the measured one, and a soft crystal's coefficients, or those whose electrons' and atoms' parts largely cancel, can be much further off; none of those tests was on a magnet."}, "notes": ["Perturbation theory here doesn't take r²SCAN with spin, so the electronic permittivity, on which k² and g rest in part, is HSE06's. In our tests HSE06's electronic permittivity was 5% below the measured one in MnO, and 7 to 25% below PBEsol+U's in four oxides.", "The coefficients are the independent ones of one structural domain, in Voigt's notation, with x along a and y in the plane of a and b. e is for a held strain, and d for a free crystal. Both change sign in the inverted crystal.", "The remaining notes are on the crystal's structure and ground state.", "r²SCAN can choose the wrong magnetic order, or give one to a crystal that really has none."], "caution": "Some of these results are doubtful; see the notes after them.", "values": {"largest_longitudinal_e_C_per_m2": 0.15, "largest_longitudinal_d_pC_per_N": 1.8, "largest_shear_d_pC_per_N": 3.3, "size_of_hydrostatic_d_pC_per_N": 0.0, "largest_longitudinal_g_mV_m_per_N": 22.8, "largest_thickness_coupling_k2_percent": 0.2, "largest_shear_thickness_coupling_k2_percent": 0.5, "largest_clamped_film_e31f_C_per_m2": 0.14, "largest_harvesting_figure_GPa": 0.28, "e_C_per_m2": {"e14": -0.12, "e36": -0.14}, "d_pC_per_N": {"d14": -3.0, "d36": -3.3}, "elastic_constants_GPa": {"C11": 104, "C12": 70.8, "C13": 64.3, "C33": 101, "C44": 40.1, "C66": 43.7}}, "structure": {"cell": {"a": 5.39, "c": 10.455}, "sites": [["Cu", "4d", 0, 0.5, 0.25], ["Mn", "2a", 0, 0, 0], ["Ge", "2b", 0, 0, 0.5], ["S", "8i", 0.2364, 0.2364, 0.3712]], "relaxed_in": "r²SCAN", "starting_structure": "a calculated one from the Alexandria database"}, "ground_state": {"method": "r²SCAN", "program": "dft", "energy_above_hull_meV_per_atom": 0, "magnetic_order": "antiferromagnetic"}, "notes_on_the_results": {"notes": ["The longitudinal e is largest in size along (x, y, z) = (0.58, 0.58, 0.58), at −0.15 C/m². Of that, +0.69 comes from the electrons with the atoms held, and −0.84 from the atoms' shifts.", "A plate's most nearly longitudinal thickness vibration has a coupling k² of up to 0.2%, with the plate's normal along (x, y, z) = (0.57, 0.57, 0.60). Along it, the static permittivity with the cell held is 8.7, and the stiffness against stretching is 133 GPa. A shear thickness vibration's k² is up to 0.5%, with the normal along (x, y, z) = (0.69, 0.00, 0.72). Its motion is along (x, y, z) = (0.00, 1.00, 0.00), with an e of 0.13 C/m² in size and a stiffness at zero field of 41.9 GPa. The static permittivity along that normal is 8.6.", "In a film that its substrate holds in the plane, the transverse coefficient e₃₁,f, which is the charge on its faces for a stretch in the plane, is up to 0.14 C/m² in size, with the film's normal along c. With that normal, e₃₁,f is −0.14 C/m² for a stretch along (x, y, z) = (0.71, 0.71, 0.00), against +0.14 for one across that. Of the −0.14, +0.52 comes from the electrons with the atoms held, and −0.66 from the atoms' shifts, to which the vibration at 303 cm⁻¹ (64% S, 23% Mn and 13% Ge, by kinetic energy) gives −0.34. The harvesting figure e₃₁,f²/ε is up to 0.28 GPa, with the normal along c, where the film's relative permittivity is 8.3.", "In size, the largest longitudinal d is 1.8 pC/N, along (x, y, z) = (0.58, 0.58, 0.58). The largest voltage coefficient g of a plate with electrodes on its faces, which is d over the free crystal's permittivity, both along its normal, is 22.8 mV m/N, along (x, y, z) = (0.57, 0.57, 0.59). The largest shear coefficient of any cut is 3.3 pC/N in size, with the field along c, and the shear in the plane normal to the field. The crystal isn't polar, so an equal pressure on all sides gives no polarisation.", "The electrons' and the atoms' parts largely cancel, so e and the figures that follow from it are rough.", "For comparison, the crystal was relaxed again and calculated wholly in PBEsol, with a U of 3.9 eV on Mn. Its volume there is 0.9% smaller. Its gap on the k-mesh is then 0.72 eV. That gives a largest longitudinal e of 0.15 C/m² and d of 1.9 pC/N. That relaxation, and any run in PBEsol with phonons or Berry phases, count in this record's times, but not in its values.", "The remaining notes are on the crystal's structure and ground state.", "Without a U, the gap in r²SCAN of a compound with moments on an open d shell can be several times too narrow."]}, "run_times": {"this_property": ["r²SCAN finite-difference Γ-point phonons with their ground state (16 atoms, 100 k-points, spin-polarised): 12 min on 16 vCPUs (Intel Xeon).", "r²SCAN single point with Berry-phase polarisation, 34 runs (16 atoms, spin-polarised): from 34 s (7×7×7 k-mesh) to 3.5 min (9×9×9 k-mesh) on 16 vCPUs, summing to 82 min.", "HSE06 single point (16 atoms, 30 k-points, spin-polarised): 88 s on 16 vCPUs (Intel Xeon).", "HSE06 DFPT permittivity and Born charges with their ground state (16 atoms, 30 k-points, further k-points of its own for the field's response, spin-polarised): 18 min on 32 vCPUs (Intel Xeon).", "PBEsol+U single point (16 atoms, 30 k-points, spin-polarised): 16 s on 4 vCPUs (AMD EPYC).", "PBEsol+U single point, 2 runs (16 atoms, spin-polarised): 11 s (144 k-points) and 24 s (160 k-points) on 16 vCPUs (AMD EPYC).", "PBEsol+U relaxation (16 atoms, 64 k-points, spin-polarised, 5 steps): 20 s on 16 vCPUs (AMD EPYC).", "PBEsol+U single point with band energies, 2 runs (16 atoms, 144 k-points, spin-polarised): 16 s (bands at 5 k-points) and 50 s (bands at 141 k-points) on 16 vCPUs (AMD EPYC).", "PBEsol+U DFPT Γ-point phonons, permittivity and Born charges with their ground state (16 atoms, 144 k-points, further k-points of its own for the field's response, spin-polarised): 6.1 min on 16 vCPUs (AMD EPYC).", "PBEsol+U single point with Berry-phase polarisation, 9 runs (16 atoms, 9×9×9 k-mesh, spin-polarised): 54 s to 3.2 min each on 16 vCPUs (Intel Xeon), summing to 16 min.", "Together these used 42 vCPU-hours."]}}